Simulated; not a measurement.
{"step": "H2O* + I* → HI* + OH*", "face": "Mo(321)", "about": "Part of a network of reactions for the thermal atomic layer deposition of Mo on itself. The slab was cut from the crystal at rev-vdW-DF2's lattice (a = 3.149 Å), and is 8.2 Å thick, with its lowest 45% of atoms held. It has narrow (110) terraces, between close-packed steps. In rev-vdW-DF2's tests of this slab with Cl, CO and an adatom, a finer k-mesh than the energies' moved an energy of adsorption by up to 0.02 eV (0.9%), a wider cell (where the site was the same) by 0.010 eV (0.5%), and more held layers by 0.007 eV (0.4%), where the percentages are of those energies' mean size.", "method": "Plane-wave PAW DFT in our DFT code. rev-vdW-DF2 made the structures and vibrations, from starts that learned potentials proposed, and r²SCAN+rVV10, optB88-vdW and RPBE are single points on those structures. optB88-vdW is close kin to rev-vdW-DF2, so their agreement shows little, and RPBE has no dispersion, so it binds large fragments too weakly. A star marks what is adsorbed. Each fragment is alone in its cell on a clean face, where a film that grows is crowded and rough. Energies are electronic, with no zero-point energy unless they say so. The slab is Mo66, with its lowest 30 atoms held, in a cell of 1.11 nm² by 25 Å, with a dipole correction. Its k-mesh is 2×2 shifted for structures and 3×3 for energies, which are extrapolated from a Gaussian smearing of 0.2 eV. Each energy had a search for lower electronic states. rev-vdW-DF2's also tested for a magnet, and the other methods have spin only where it found one. Wavenumbers are with the slab held still, so by the reduced mass the stretch of a bond to one of its atoms is too low, by up to about half where that atom is much the lighter. Reactants and products are each at their lowest found, and apart, from runs that aren't among those timed here. Atoms count as bonded within 1.22 times the sum of their covalent radii plus 0.1 Å, and hollows of different stacking aren't told apart.", "search": "The learned potential PET-MAD began 18 scans and 40 guesses with the bonds half made, and refined the lowest, which it also tried at 24 other places. Another learned potential climbed from 32 copies of the lowest tops. DFT tried 3 of the lowest paths, and a lower one may exist. Moves between sites and conformers are taken to be faster than the step. One calculator jumped between all these structures, which is the likely cause of any warning on its trajectory's energy.", "known_errors": ["Against 15 barriers of small molecules on Ru, Rh, Ir and NiAl, derived from measurements (three are those of functionals that match molecular beams, one of them RPBE), the mean absolute error was 0.41 eV (46% of the mean size) in rev-vdW-DF2, 0.50 (55%) in r²SCAN+rVV10, 0.35 (39%) in optB88-vdW and 0.16 (18%) in RPBE. On average rev-vdW-DF2 put the 7 from the gas 0.56 eV (77%) too low, the 5 splittings on the surface 0.29 eV (31%) too low and the 3 recombinations 0.28 eV (22%) too high. In rev-vdW-DF2, 29 differences between them of over 0.2 eV (0.87 on average) were 58% off, and 86% had the right sign. So rev-vdW-DF2 missed our pass mark (0.2 eV and 25%, with differences under 50% off and 85% right in sign). RPBE met it. Trends between faces are barely tested. No measured case had a halogen, a precursor or a large ligand, or was on Mo or a silicide.", "A random 162 steps were searched again on PET-MAD alone, about three times as hard and from another seed. In rev-vdW-DF2 its top was over 0.1 eV lower (about 14% of a typical barrier) in 24, and that much higher in 11. Only 10 of the lower ones were converged saddles that lead to the products, and those were at most 0.5 eV lower.", "As a test of the program alone, VASP made r²SCAN+rVV10 single points on the same structures for 1099 steps of smaller fragments without spin. Its barriers differed from our DFT code's by a mean 0.004 eV (0.6% of their mean size), and by at most 0.03."], "outcome": "The top is a saddle that was converged on DFT's forces, with a negative curvature along its mode. DFT relaxations from its two sides gave the structures before and after it. Those could stop at 0.05 eV/Å, so either may be a shelf and no true minimum.", "top_above_the_reactants_eV": {"rev-vdW-DF2": 0.89, "r²SCAN+rVV10": 0.99, "optB88-vdW": 0.87, "RPBE": 1.11, "range": "0.24 eV, 25% of their mean size (0.12 eV without RPBE)"}, "reaction_energy_eV": {"rev-vdW-DF2": 0.75, "r²SCAN+rVV10": 0.84, "optB88-vdW": 0.71, "RPBE": 0.79, "range": "0.13 eV, 17% of their mean size (0.13 eV without RPBE)", "signs": "agree"}, "rates": {"about": "By transition-state theory, at kT/h over the highest in free energy of the top and the two sides, with no tunnelling, diffusion or count of equivalent paths. Where two fragments meet, a constant is per site, and is to be multiplied by both coverages. The adsorbate's atoms vibrate harmonically on a rigid slab, with imaginary modes and those under 50 cm⁻¹ raised to that, which understates the entropy of what is loosely bound.", "°C": [200, 300, 400], "forward": {"rev-vdW-DF2_zero_point_change_to_the_top_eV": -0.14, "rev-vdW-DF2_prefactor_over_the_top_at_300_°C_per_s": "6.6e+11", "log10_rate_constant_per_s": {"rev-vdW-DF2": [3.8, 5.2, 6.2], "r²SCAN+rVV10": [2.7, 4.3, 5.4], "optB88-vdW": [4.0, 5.4, 6.3], "RPBE": [1.5, 3.3, 4.6], "range": [2.5, 2.1, 1.7], "range_without_RPBE": [1.3, 1.1, 0.9]}}, "backward": {"rev-vdW-DF2_zero_point_change_to_the_top_eV": -0.01, "rev-vdW-DF2_prefactor_over_the_top_at_300_°C_per_s": "2.3e+12", "log10_rate_constant_per_s": {"rev-vdW-DF2": [10.9, 11.2, 11.4], "r²SCAN+rVV10": [10.8, 11.1, 11.2], "optB88-vdW": [10.7, 11.0, 11.2], "RPBE": [9.1, 9.6, 10.0], "range": [1.8, 1.6, 1.4], "range_without_RPBE": [0.2, 0.2, 0.2]}}}, "in_rev-vdW-DF2": {"apart": {"H2O*": "O to 1 Mo", "I*": "I to 3 Mo", "HI*": "I to 2 Mo", "OH*": "O to 2 Mo"}, "along_the_path": {"before": {"eV_against_the_top_on_the_structures_mesh": -0.69, "parting_O1–H3_Å": 0.98, "forming_H3–I4_Å": 3.62, "bonded": "O to 2 Mo; I to 3 Mo"}, "top": {"eV_against_the_top_on_the_structures_mesh": 0.0, "parting_O1–H3_Å": 1.64, "forming_H3–I4_Å": 1.75, "bonded": "O to 2 Mo; I to 2 Mo"}, "after": {"eV_against_the_top_on_the_structures_mesh": -0.13, "parting_O1–H3_Å": 2.74, "forming_H3–I4_Å": 1.73, "bonded": "O to 2 Mo; I to 2 Mo"}}, "at_the_top": {"bonds_to_the_slab_Å": {"O1–Mo(s)": [2.18, 2.19], "I4–Mo(s)": [2.88, 2.93]}, "own_bonds_Å": {"O1–H2": 0.98, "H3–I4": 1.75}, "bader_charge_e": -0.6, "bader_charges_e": {"O1": -1.17, "H2": 0.56, "H3": 0.12, "I4": -0.1}, "work_function_eV": {"clean": 4.45, "with_it": 3.91}, "d_band_centre_of_the_bonded_atoms_when_clean_eV": -0.18, "largest_move_of_a_slab_atom_Å": 0.15, "wavenumbers_cm-1": "386i 53 58 95 243 360 432 607 629 687 1336 3619", "structure_Å": "O1 0.00 0.00 1.73; H2 0.54 0.55 2.33; H3 -0.74 -1.34 2.32; I4 -1.62 -2.75 1.75; Mo(s) -1.05 1.00 0.11; Mo(s) 0.96 -0.95 0.02; Mo(s) -2.10 -1.39 -0.75; Mo(s) -0.10 -3.32 -0.68"}}, "run_times": ["a search for a fragment's poses with the learned potential PET-MAD (69 atoms): 110 s on 16 vCPUs (AMD EPYC).", "a search for a step's saddles with the learned potential PET-MAD (70 atoms): 1,093 s on 16 vCPUs (AMD EPYC).", "rev-vdW-DF2 search for a saddle and its ends in our DFT code, with the learned potential PET-MAD choosing the steps (70 atoms): 729 s on 16 vCPUs (AMD EPYC).", "rev-vdW-DF2 relaxation of a slab in our DFT code (66 atoms): 29 s on 16 vCPUs (AMD EPYC).", "rev-vdW-DF2 single point on a slab in our DFT code, with a search for lower electronic states, 3 runs (66 to 70 atoms): 16 to 1,059 s each on 16 vCPUs (AMD EPYC, Intel Xeon).", "r²SCAN+rVV10 single point on a slab in our DFT code, with a search for lower electronic states, 2 runs (66 to 70 atoms): 117 to 136 s each on 16 vCPUs (AMD EPYC).", "optB88-vdW single point on a slab in our DFT code, with a search for lower electronic states, 2 runs (66 to 70 atoms): 36 to 97 s each on 16 vCPUs (AMD EPYC, Intel Xeon).", "RPBE single point on a slab in our DFT code, with a search for lower electronic states, 2 runs (66 to 70 atoms): 34 to 52 s each on 16 vCPUs (AMD EPYC).", "searches for saddles and their ends with a learned potential, and not DFT (70 atoms): 8 s on one shared H100.", "rev-vdW-DF2 force constants of an adsorbate by finite differences in our DFT code (70 atoms): 461 s on 16 vCPUs (Intel Xeon)."]}